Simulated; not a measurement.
{"formula": "Sc7Rh2Bi2", "space_group": "Imm2", "property": "relaxed structure and formation energy", "method": {"name": "r²SCAN", "program": "our DFT code", "known_error": "On alloys and other crystals with few anions or none in our tests, it missed measured formation enthalpies by 0.05 eV per atom and volumes by 1.5% on average. Its competing phases and elements may have used any of our builds. Put on one zero, their energies agreed within 0.13 meV per atom in nine of ten, but about one magnetic run in fifty ended in another state."}, "notes": ["A learned potential took the relaxation's first steps, and DFT finished it. No distortion of lower symmetry was looked for, except any that an order of spins or orbitals brings, so the crystal may be unstable against one.", "The values with spin–orbit coupling rest on a further run, with no atom moved and the spins started along c. All the others leave it out. In our tests on six compounds, our DFT code and VASP differed by 0.01 eV per atom on average in the coupling's effect on the formation energy.", "The hull is built from a list of measured and predicted phases of these elements, in the same method. Most of those were relaxed by a learned potential and then loosely by DFT, which in a few left the potential's cell as it was.", "In our tests the cohesive energies of 22 transition metals missed by 0.4 eV per atom on average, and a compound carries its elements' errors in proportion.", "Without spin–orbit coupling, which lowers free atoms of Tl, Pb, Bi and Po, the cohesive energy is too high.", "The states at the Fermi level are averaged over about 0.1 eV.", "A label such as Sc1 counts that element's sites, in the structure's order.", "The formation energy is relative to hcp Sc (ferromagnetic in r²SCAN, unlike the real metal; the moments lower that metal by about 40 meV per Sc atom), fcc Rh and rhombohedral Bi.", "Our list of phases has no other structure of this formula, so none was compared.", "r²SCAN can give a metal moments that are too large, or that the real one lacks, and can choose the wrong order."], "structure": {"cell": {"a": 3.583, "b": 15.276, "c": 9.189}, "sites": [["Sc", "2a", 0, 0, 0], ["Sc", "4d", 0, 0.1339, 0.4299], ["Sc", "4d", 0, 0.3177, 0.6356], ["Sc", "4d", 0, 0.3446, 0.2755], ["Rh", "4d", 0, 0.2384, 0.947], ["Bi", "2a", 0, 0, 0.6728], ["Bi", "2b", 0, 0.5, 0.768]], "relaxed_in": "r²SCAN", "before_relaxation": {"source": "a calculated one from the Alexandria database", "space_group": "Imm2", "cell": {"a": 3.567, "b": 15.406, "c": 9.2}, "sites": [["Sc", "2a", 0, 0, 0], ["Sc", "4d", 0, 0.135, 0.4363], ["Sc", "4d", 0, 0.3194, 0.6407], ["Sc", "4d", 0, 0.3442, 0.2764], ["Rh", "4d", 0, 0.237, 0.9483], ["Bi", "2a", 0, 0, 0.6749], ["Bi", "2b", 0, 0.5, 0.773]]}}, "values": {"formation_energy_eV_per_atom": -0.67, "energy_above_hull_meV_per_atom": 87, "cohesive_energy_eV_per_atom": 4.64, "band_gap_eV": 0.0, "states_at_fermi_level_per_eV_per_atom": 0.69, "unenhanced_sommerfeld_coefficient_mJ_per_K2_per_mol_of_atoms": 1.63, "density_g_per_cm3": 6.2, "volume_Å3_per_atom": 22.86, "magnetic_order": "antiferromagnetic", "kind_of_order_is_decided_in_this_method": true, "net_moment_μB_per_formula_unit": 0.0, "formation_energy_with_spin_orbit_eV_per_atom": -0.659, "band_gap_with_spin_orbit_eV": 0.0, "states_at_fermi_level_with_spin_orbit_per_eV_per_atom": 0.71, "dimensions_of_bonding": 3, "is_polar": true, "nearest_neighbours_Å": {"Sc–Rh": 2.64, "Sc–Bi": 3.01}, "neighbours": {"Sc1": "3 Bi (1 at 3.01 and 2 at 3.04 Å) and 10 Sc (4 at 3.54, 2 at 3.58 and 4 at 3.62 Å)", "Sc2": "2 Rh at 2.65 Å (85° apart), 3 Bi (1 at 3.03 and 2 at 3.10 Å) and 8 Sc at 3.33 to 3.66 Å", "Sc3": "3 Rh (2 at 2.64 and 1 at 3.11 Å, the nearest two 86° apart), 1 Bi at 3.04 Å and 10 Sc at 3.32 to 3.58 Å", "Sc4": "3 Rh (2 at 2.70 and 1 at 3.43 Å, the nearest two 83° apart), 2 Bi at 3.12 Å and 10 Sc at 3.32 to 3.66 Å", "Rh": "8 Sc (6 at 2.64 to 2.70 and 2 at 3.11 to 3.43 Å)", "Bi1": "7 Sc (1 at 3.01, 2 at 3.03 and 4 at 3.12 Å) and 2 Bi at 3.58 Å", "Bi2": "8 Sc (4 at 3.04 and 4 at 3.10 Å) and 2 Bi at 3.58 Å"}, "shortest_distances_of_other_pairs_Å": {"Rh–Rh": 3.58}, "lowest_mixture_of_other_formulas": [{"formula": "Sc2Bi", "space_group": "P4/nmm", "share_of_atoms": 0.519, "formation_energy_eV_per_atom": -0.66, "structure_is_by_analogy": true}, {"formula": "ScRh", "space_group": "Pm-3m", "share_of_atoms": 0.287, "formation_energy_eV_per_atom": -1.075, "structure_is_from": "the Materials Project"}, {"formula": "Sc50Rh13Bi3", "space_group": "Fm-3", "share_of_atoms": 0.194, "formation_energy_eV_per_atom": -0.549, "structure_is_by_analogy": true}], "energy_above_that_mixture_meV_per_atom": 87}, "run_times": {"relaxation_and_ground_state": ["The learned potential PET-MAD, first guess at the structure, which DFT may not use (11 atoms): 13 s on 4 vCPUs (Intel Xeon).", "Our DFT code, r²SCAN single point, 5 runs (11 atoms): from 15 s (144 k-points, light settings) to 62 s (160 k-points, spin-polarised, light settings) on 4 vCPUs (AMD EPYC), summing to 3.6 min.", "Our DFT code, r²SCAN single point, 7 runs (spin-polarised): from 14 s (11 atoms, 192 k-points, light settings) to 5.1 min (44 atoms, 36 k-points, light settings) on 16 vCPUs (AMD EPYC), summing to 12 min.", "Our DFT code, r²SCAN relaxation (11 atoms, 160 k-points, spin-polarised, 7 steps): 54 s on 16 vCPUs (AMD EPYC).", "Our DFT code, r²SCAN single point (22 atoms, 80 k-points, spin-polarised, light settings): 2.0 min on 16 vCPUs (AMD EPYC).", "Our DFT code, r²SCAN single point with band energies (22 atoms, 216 k-points, bands at 114 k-points, spin-polarised): 2.6 min on 16 vCPUs (Intel Xeon).", "Our DFT code, r²SCAN single point with density of states (22 atoms, 42 k-points, 336-point k-mesh for the density of states, spin-polarised): 89 s on 16 vCPUs (Intel Xeon).", "Our DFT code, r²SCAN+SOC single point with density of states (22 atoms, 42 k-points, 336-point k-mesh for the density of states): 2.4 min on 16 vCPUs (AMD EPYC).", "Together these used 6.0 vCPU-hours."]}}